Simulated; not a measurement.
{"formula": "CoB2O4", "space_group": "C2/c", "property": "phonon spectrum", "method": {"name": "harmonic phonons by finite displacements in r²SCAN+U", "program": "The DFT code for the forces and phonopy 4.13 for the interpolation, with our own scripts for the force constants and sums", "known_error": "In our tests of r²SCAN on magnetic insulators, mostly with a U, the highest optical frequency at Γ, without any longitudinal shift, was typically 1% from the measured one and at worst 35% (17 crystals), and the entropy, which lacks the spins' part, up to 22% too low (4)."}, "notes": ["The force constants are from frozen waves at 6 distinct wavevectors, on a superlattice that is at least 8 Å across.", "The LO–TO splitting is from Born charges and ε∞ found by perturbation theory with PBEsol+U, on the crystal as relaxed in PBEsol+U, with a U of 3.32 eV on Co, so the longitudinal modes and the highest frequency are less sure than the rest.", "The optical frequencies at Γ are without the shift of the longitudinal modes.", "On a superlattice under 10 Å across the displacements may be off by 5% or more, since it has few of the long waves on which they rest.", "The sums over the modes are given whether or not the crystal survives to each temperature, and leave out anharmonicity, thermal expansion and the spins' part.", "An instability between the calculated wavevectors could be missed, as could a weak one to a uniform strain.", "The Debye temperature is that of a Debye spectrum with the same mean frequency, and can lie far from the usual one, which rests on the sound waves.", "The dispersion's lines are in the reciprocal axes of the conventional cell, and run from Γ up to the wave that doubles the primitive cell. A point with * is interpolated, which is least sure for the lowest branches, and can make a real mode imaginary. At ζ = 0 the longitudinal modes have their shift for that direction. On a superlattice under 10 Å across, a low mode with * can be off by half or more, as one was in our test of HfVGe.", "Wavevectors q are in the reciprocal axes of the conventional cell.", "The remaining notes are on the crystal's structure and ground state.", "In our tests on oxides, the gap in r²SCAN with a U missed measured ones by 0.5 eV on average, and was about as often too wide as too narrow.", "r²SCAN+U can choose the wrong magnetic order, or give one to a crystal that really has none."], "structure": {"cell": {"a": 9.354, "b": 5.616, "c": 4.429, "beta": 108.42}, "sites": [["Co", "4e", 0, 0.1568, 0.25], ["B", "8f", 0.1865, 0.3922, 0.875], ["O", "8f", 0.139, 0.4131, 0.533], ["O", "8f", 0.1448, 0.1527, 0.9781]], "relaxed_in": "r²SCAN+U (U = 2.3 eV on Co)", "starting_structure": "a calculated one from the Materials Project"}, "values": {"has_imaginary_modes": false, "highest_frequency_cm-1": 1225, "optical_frequencies_at_gamma_cm-1": [149, 186, 216, 229, 242, 269, 301, 356, 360, 379, 389, 409, 442, 451, 453, 501, 567, 598, 599, 635, 641, 645, 707, 709, 739, 779, 789, 851, 856, 912, 922, 953, 978, 987, 1011, 1084, 1097, 1102, 1124], "highest_longitudinal_frequency_at_gamma_cm-1": 1221, "frequencies_at_zone_boundary_cm-1": {"q = (1, 0, 0)": [109, 150, 160, 172, 191, 202, 231, 247, 264, 297, 318, 346, 392, 396, 425, 435, 472, 504, 524, 547, 583, 622, 626, 663, 667, 694, 701, 732, 759, 792, 850, 861, 892, 972, 973, 978, 1015, 1060, 1074, 1105, 1142, 1148], "q = (1/2, 1/2, 0)": [122, 147, 165, 178, 196, 197, 225, 250, 276, 278, 308, 316, 354, 387, 440, 460, 499, 508, 558, 574, 586, 592, 616, 617, 626, 629, 751, 767, 811, 813, 839, 852, 926, 943, 956, 985, 1008, 1031, 1082, 1103, 1115, 1213], "q = (1, 0, 1/2)": [141, 141, 174, 174, 214, 214, 264, 264, 296, 296, 360, 360, 401, 401, 451, 451, 478, 478, 561, 561, 582, 582, 614, 614, 660, 660, 717, 717, 757, 757, 820, 820, 901, 901, 950, 950, 1081, 1081, 1131, 1131, 1179, 1179], "q = (0, 0, 1/2)": [147, 147, 164, 164, 223, 223, 254, 254, 283, 283, 333, 333, 375, 375, 431, 431, 490, 490, 564, 564, 586, 586, 615, 615, 650, 650, 720, 720, 772, 772, 827, 827, 891, 891, 947, 947, 1071, 1071, 1121, 1121, 1206, 1206], "q = (1/2, 1/2, 1/2)": [147, 156, 170, 172, 175, 237, 241, 250, 271, 281, 339, 344, 418, 438, 447, 462, 485, 510, 511, 519, 607, 621, 640, 644, 646, 648, 688, 697, 755, 768, 815, 829, 856, 884, 948, 1000, 1070, 1078, 1127, 1150, 1158, 1196]}, "dispersion_cm-1": {"(ζ, 0, 0)": {"ζ = 0": [0, 0, 0, 149, 186, 216, 242, 256, 301, 309, 356, 360, 382, 389, 409, 442, 451, 476, 501, 567, 598, 599, 635, 641, 645, 707, 709, 742, 779, 789, 851, 856, 912, 946, 978, 987, 1010, 1084, 1097, 1102, 1123, 1124], "ζ = 1/2*": [66, 85, 152, 154, 189, 209, 234, 237, 277, 319, 327, 367, 388, 400, 403, 435, 461, 487, 511, 560, 593, 611, 630, 653, 654, 703, 704, 737, 769, 791, 853, 856, 902, 958, 978, 978, 1012, 1081, 1081, 1100, 1136, 1136], "ζ = 1": [109, 150, 160, 172, 191, 202, 231, 247, 264, 297, 318, 346, 392, 396, 425, 435, 472, 504, 524, 547, 583, 622, 626, 663, 667, 694, 701, 732, 759, 792, 850, 861, 892, 972, 973, 978, 1015, 1060, 1074, 1105, 1142, 1148]}, "(0, ζ, 0)": {"ζ = 0": [0, 0, 0, 149, 186, 229, 242, 265, 269, 301, 358, 360, 379, 394, 409, 442, 451, 453, 501, 567, 598, 599, 635, 641, 645, 707, 712, 739, 789, 841, 851, 856, 922, 929, 953, 978, 1011, 1049, 1084, 1097, 1124, 1197], "ζ = 1/2*": [116, 157, 161, 165, 186, 223, 225, 248, 262, 278, 295, 338, 362, 379, 444, 456, 500, 506, 561, 575, 586, 591, 605, 623, 627, 631, 759, 760, 806, 814, 829, 867, 918, 952, 953, 990, 1003, 1032, 1090, 1099, 1121, 1205], "ζ = 1": [109, 150, 160, 172, 191, 202, 231, 247, 264, 297, 318, 346, 392, 396, 425, 435, 472, 504, 524, 547, 583, 622, 626, 663, 667, 694, 701, 732, 759, 792, 850, 861, 892, 972, 973, 978, 1015, 1060, 1074, 1105, 1142, 1148]}, "(0, 0, ζ)": {"ζ = 0": [0, 0, 0, 149, 186, 216, 242, 246, 286, 301, 356, 360, 379, 389, 409, 442, 451, 453, 501, 567, 598, 599, 635, 644, 645, 707, 709, 748, 779, 789, 851, 856, 912, 928, 953, 978, 987, 1084, 1097, 1102, 1124, 1221], "ζ = 1/4*": [92, 109, 155, 167, 176, 214, 229, 252, 308, 320, 333, 336, 370, 403, 415, 433, 446, 486, 507, 564, 569, 609, 625, 630, 668, 693, 713, 755, 774, 775, 826, 845, 883, 904, 946, 970, 1020, 1101, 1106, 1118, 1154, 1221], "ζ = 1/2": [147, 147, 164, 164, 223, 223, 254, 254, 283, 283, 333, 333, 375, 375, 431, 431, 490, 490, 564, 564, 586, 586, 615, 615, 650, 650, 720, 720, 772, 772, 827, 827, 891, 891, 947, 947, 1071, 1071, 1121, 1121, 1206, 1206]}}, "density_of_states": {"bin_width_cm-1": 100, "percent_of_modes": [1, 11, 11, 9, 10, 8, 12, 8, 8, 7, 6, 8, 1]}, "mean_frequency_cm-1": 603, "mean_frequency_by_element_cm-1": {"Co": 200, "B": 836, "O": 587}, "debye_temperature_of_the_mean_frequency_K": 1157, "widest_gap_cm-1": 0, "zero_point_energy_meV_per_atom": 112.1, "vibrational_free_energy_meV_per_atom": {"50 K": 112, "100 K": 112, "200 K": 108, "298 K": 99, "600 K": 47, "1000 K": -71}, "vibrational_entropy_J_per_K_mol_atoms": {"50 K": 0.3, "100 K": 1.7, "200 K": 5.9, "298 K": 10.5, "600 K": 22.6, "1000 K": 33.8}, "isochoric_heat_capacity_J_per_K_mol_atoms": {"50 K": 0.9, "100 K": 3.6, "200 K": 9.1, "298 K": 13.6, "600 K": 20.5, "1000 K": 23.1}, "isochoric_specific_heat_at_298_K_J_per_g_K": 0.658, "mean_on_site_force_constant_N_per_m": {"Co": 166, "B": 497, "O": 384}, "rms_displacement_along_one_axis_at_298_K_Å": {"Co": 0.067, "B": 0.061, "O": 0.062}, "rms_displacement_along_one_axis_at_0_K_Å": {"Co": 0.04, "B": 0.049, "O": 0.048}, "rms_displacement_by_axis_at_298_K_Å": {"Co": {"a": 0.067, "b": 0.07, "c": 0.061}, "B": {"a": 0.063, "b": 0.061, "c": 0.057}, "O": {"a": 0.064, "b": 0.063, "c": 0.059}}}, "ground_state": {"method": "r²SCAN+U", "program": "dft", "energy_above_hull_meV_per_atom": 47, "magnetic_order": "antiferromagnetic"}, "notes_on_the_results": {"notes": ["The zone's boundary is listed only where a wave doubles the cell. The softest mode there has 44% of its kinetic energy on O, 42% on Co and 14% on B.", "The spectrum has no gap wider than 6 cm⁻¹.", "The forces are those of its calculated antiferromagnetic order at 0 K."]}, "run_times": {"this_property": ["r²SCAN+U single point, 98 runs (spin-polarised): from 20 s (28 atoms, 96 k-points) to 4.9 min (56 atoms, 48 k-points) on 16 vCPUs, summing to 2.8 h.", "PBEsol+U single point, 2 runs (28 atoms, 40 k-points, spin-polarised): 15 to 22 s each on 4 vCPUs (AMD EPYC).", "PBEsol+U single point (28 atoms, 210 k-points, spin-polarised): 33 s on 16 vCPUs (Intel Xeon).", "PBEsol+U search for the lowest filling of the orbitals (28 atoms, 18 k-points, spin-polarised, light settings): 90 s on 4 vCPUs (AMD EPYC).", "PBEsol+U relaxation (28 atoms, 40 k-points, spin-polarised, 7 steps): 15 s on 16 vCPUs (AMD EPYC).", "PBEsol+U single point with band energies, 2 runs (28 atoms, 210 k-points, spin-polarised): 22 s (bands at 10 k-points) and 31 s (bands at 98 k-points) on 16 vCPUs (AMD EPYC).", "PBEsol+U DFPT permittivity and Born charges with their ground state (28 atoms, 72 k-points, 192-point k-mesh for the field's response in a reduced basis, spin-polarised): 4.4 min on 16 vCPUs (AMD EPYC).", "phonopy, phonon spectrum and thermal properties from given force constants (14 atoms): 15 s on 4 vCPUs (Intel Xeon).", "phonopy, phonon density of states from given force constants (14 atoms): 6 s on 4 vCPUs (Intel Xeon).", "phonopy, phonon dispersion from given force constants (14 atoms): 2 s on 4 vCPUs (Intel Xeon).", "Together these used 47 vCPU-hours."]}}